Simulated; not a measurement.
{"material": "amorphous B₀.₉Hf₀.₁O₀.₉₄N₀.₄ on 4H-SiC", "family": "amorphous insulators on GaN and silicon carbide", "design": {"channel": "4H-SiC", "host": "B", "guest": "Hf", "share": 0.1, "nitrogen": 0.3}, "what": "one cell of amorphous B₀.₉Hf₀.₁O₀.₉₄N₀.₄", "formula": "Hf6B51N23O54", "method": "Quenched from the melt with the learned potential PET-MAD, which also gave the vibrations, and relaxed with its cell in r²SCAN (our DFT code). The gap with vibrations is from one snapshot, so its difference from the gap at rest is noisy. A gap is at Γ. It passes over one filled level for every 20 anions, and up to as many empty ones that are spread over fewer than ten atoms. The optical permittivity is from r²SCAN in VASP.", "check_against_measurements": {"summary": "Barriers for holes were compared with 18 photoemission values from three groups, mostly of simple oxides on GaN. A change of insulator within one group's values was 0.63 eV off, against 1.03 eV for predicting no change, but among the metal oxides alone it was hardly better than predicting no change. Barriers for electrons failed the same check (1.6 eV off, no better than no change), and oxynitrides, the interface's own dipole and the other properties are unchecked.", "properties": {"barrier for holes": {"bar": "missed, with an error in a change of 0.63 eV, where 0.5 was allowed and predicting no change gives 1.03", "least_change_taken_as_resolved": "0.65 eV"}}, "failed": {"barrier for electrons": "an error in a change of 1.63 eV, against a bar of 0.50 and 1.60 for predicting no change"}}, "known_limit": "Against 12 measured cases on GaN and SiC, ten of this method's conduction edges were within about 0.8 eV, as often high as low. MgO's was about 3 eV too low, and that of an oxide of Al and Ti 1.5 eV too high. So a change in the barrier for electrons between insulators was no better than predicting none.", "caveats": ["By our own rule, a cell is partly crystallised if its cations' strongest Bragg peak is over half a perfect crystal's. Glassy ones have 0.15 to 0.4 of it, and some lie between.", "The hybrid's gaps of these glasses can miss those of real films by about 2 eV either way. Silica's is 9.9 eV against a measured 8.9 (Afanas'ev and Stesmans, 2000), and MgO's barriers on GaN are 2.3 eV for holes and 0.1 for electrons, against a measured 1.2 and 2.8 (Supardan and colleagues, 2019)."], "quench_ps": 14.1, "partly_crystallised": false, "density_g_cm3": 2.556, "optical_permittivity_zz": 2.494, "gap_ev": {"r2scan": 4.84, "hse06": 5.866, "dielectric_dependent_pbe0": 7.811, "dielectric_dependent_pbe0_with_vibrations": 7.415}, "cations": {"B": {"anions_around": 3.0, "median_bond_angstrom": 1.403}, "Hf": {"anions_around": 5.833, "median_bond_angstrom": 2.107}}, "largest_force_left_ev_angstrom": 0.069, "structure_from_learned_potential": {"lattice_angstrom": [[12.236, 0.0, 0.0], [0.0, 12.236, 0.0], [0.0, 0.0, 12.236]], "sites_fractional": [["B", 0.2351, 0.1662, 0.8998], ["B", 0.7596, 0.1559, 0.3369], ["N", 0.8232, 0.2524, 0.7749], ["O", 0.6048, 0.6466, 0.7398], ["O", 0.8379, 0.3981, 0.45], ["N", 0.3861, 0.2027, 0.291], ["B", 0.6917, 0.6159, 0.6765], ["B", 0.9399, 0.9314, 0.9883], ["B", 0.8227, 0.3713, 0.768], ["O", 0.0326, 0.4395, 0.8839], ["O", 0.971, 0.2718, 0.6474], ["B", 0.4181, 0.4769, 0.2241], ["O", 0.2518, 0.6313, 0.5853], ["B", 0.4828, 0.8678, 0.8529], ["O", 0.0107, 0.7985, 0.4034], ["O", 0.7738, 0.7077, 0.4628], ["B", 0.3012, 0.7037, 0.6677], ["N", 0.2496, 0.7857, 0.7237], ["B", 0.7558, 0.8169, 0.4684], ["N", 0.9864, 0.5243, 0.7064], ["O", 0.1577, 0.4227, 0.7393], ["O", 0.8187, 0.4263, 0.6686], ["N", 0.5206, 0.1611, 0.4371], ["B", 0.3409, 0.4055, 0.4752], ["O", 0.7334, 0.2575, 0.3677], ["O", 0.0434, 0.5605, 0.5205], ["N", 0.8403, 0.457, 0.8456], ["B", 0.5026, 0.6907, 0.728], ["B", 0.0005, 0.5897, 0.0545], ["O", 0.5552, 0.8705, 0.9385], ["O", 0.0311, 0.7124, 0.6282], ["B", 0.3961, 0.0251, 0.9237], ["B", 0.3855, 0.1134, 0.0613], ["O", 0.6899, 0.3132, 0.5436], ["N", 0.0545, 0.324, 0.4358], ["B", 0.3488, 0.799, 0.4063], ["B", 0.2951, 0.652, 0.2808], ["B", 0.6316, 0.8325, 0.1716], ["B", 0.4826, 0.2937, 0.0244], ["N", 0.4082, 0.65, 0.6684], ["O", 0.1896, 0.5007, 0.1544], ["O", 0.7157, 0.4172, 0.1964], ["B", 0.7905, 0.072, 0.015], ["B", 0.6093, 0.4089, 0.1624], ["O", 0.5613, 0.7489, 0.1683], ["B", 0.9089, 0.2005, 0.7054], ["B", 0.3567, 0.5776, 0.5901], ["B", 0.0596, 0.4614, 0.779], ["O", 0.9413, 0.9402, 0.2865], ["B", 0.8583, 0.5229, 0.7369], ["N", 0.3462, 0.389, 0.2053], ["B", 0.9314, 0.8703, 0.3786], ["Hf", 0.5093, 0.6856, 0.3048], ["B", 0.4037, 0.0916, 0.248], ["O", 0.5122, 0.9485, 0.5706], ["B", 0.1541, 0.3571, 0.3836], ["N", 0.4098, 0.2343, 0.0913], ["O", 0.4008, 0.9459, 0.843], ["O", 0.4843, 0.7887, 0.777], ["O", 0.6677, 0.2586, 0.9019], ["O", 0.7837, 0.3246, 0.0409], ["O", 0.3475, 0.059, 0.1599], ["O", 0.6728, 0.0775, 0.3269], ["B", 0.6889, 0.6325, 0.4736], ["N", 0.1552, 0.3401, 0.2658], ["B", 0.6264, 0.9625, 0.5649], ["B", 0.022, 0.5999, 0.6229], ["B", 0.9448, 0.9874, 0.6875], ["B", 0.5337, 0.8572, 0.5015], ["N", 0.9215, 0.0868, 0.697], ["O", 0.4093, 0.3178, 0.462], ["Hf", 0.963, 0.4005, 0.5517], ["B", 0.2294, 0.4086, 0.2064], ["O", 0.7243, 0.1143, 0.0927], ["O", 0.6793, 0.0555, 0.5911], ["O", 0.7966, 0.6182, 0.7177], ["O", 0.134, 0.1243, 0.8718], ["N", 0.8615, 0.1211, 0.297], ["Hf", 0.5988, 0.1937, 0.5842], ["B", 0.0024, 0.7852, 0.7107], ["O", 0.6176, 0.9286, 0.1108], ["N", 0.4724, 0.2935, 0.9043], ["O", 0.0546, 0.1053, 0.2833], ["O", 0.0039, 0.9948, 0.9213], ["Hf", 0.7737, 0.9899, 0.1966], ["B", 0.3697, 0.317, 0.8518], ["B", 0.803, 0.3643, 0.1476], ["Hf", 0.1286, 0.7021, 0.4484], ["O", 0.9587, 0.8208, 0.9961], ["O", 0.5322, 0.4661, 0.2193], ["O", 0.7186, 0.8413, 0.2403], ["O", 0.3504, 0.3964, 0.771], ["B", 0.7543, 0.3276, 0.4539], ["O", 0.3887, 0.4905, 0.5331], ["O", 0.4911, 0.0315, 0.2887], ["B", 0.1295, 0.5803, 0.206], ["O", 0.8984, 0.3457, 0.1969], ["B", 0.9287, 0.4671, 0.9216], ["N", 0.6551, 0.8617, 0.5101], ["O", 0.2538, 0.8068, 0.4617], ["B", 0.2403, 0.3661, 0.7873], ["O", 0.0432, 0.6522, 0.97], ["O", 0.1725, 0.9349, 0.847], ["N", 0.3138, 0.1003, 0.9561], ["N", 0.2594, 0.2764, 0.865], ["O", 0.925, 0.5125, 0.025], ["B", 0.7689, 0.2003, 0.8601], ["N", 0.8559, 0.9802, 0.0507], ["B", 0.0029, 0.7462, 0.9274], ["O", 0.6688, 0.5845, 0.5714], ["B", 0.3799, 0.2745, 0.1973], ["B", 0.9587, 0.0551, 0.2946], ["N", 0.1782, 0.6369, 0.3001], ["N", 0.5846, 0.3454, 0.0644], ["B", 0.4331, 0.229, 0.3965], ["Hf", 0.0047, 0.2644, 0.2879], ["O", 0.3399, 0.7591, 0.297], ["N", 0.384, 0.582, 0.2594], ["O", 0.8387, 0.8874, 0.4387], ["O", 0.5608, 0.2296, 0.7378], ["O", 0.6237, 0.6118, 0.3878], ["O", 0.7938, 0.1061, 0.9071], ["O", 0.9723, 0.8858, 0.6699], ["O", 0.2363, 0.4112, 0.4422], ["N", 0.4779, 0.0381, 0.007], ["B", 0.6797, 0.3112, 0.0086], ["B", 0.5627, 0.2617, 0.8414], ["O", 0.0313, 0.6087, 0.1606], ["B", 0.5485, 0.9493, 0.0205], ["B", 0.2212, 0.8647, 0.7858], ["B", 0.103, 0.0193, 0.8821], ["N", 0.463, 0.799, 0.4334], ["B", 0.5609, 0.0892, 0.354], ["O", 0.0048, 0.7592, 0.8159]]}, "structure_after_r2scan": {"lattice_angstrom": [[11.945, 0.441, -0.296], [0.441, 12.394, -0.141], [-0.296, -0.141, 12.349]], "sites_fractional": [["B", 0.2321, 0.182, 0.8951], ["B", 0.7523, 0.1532, 0.314], ["N", 0.8355, 0.2557, 0.7753], ["O", 0.603, 0.6485, 0.7453], ["O", 0.872, 0.3241, 0.4421], ["N", 0.3972, 0.204, 0.2937], ["B", 0.6825, 0.6249, 0.6717], ["B", 0.9885, 0.9457, 0.9955], ["B", 0.8236, 0.3721, 0.7611], ["O", 0.0366, 0.4376, 0.8816], ["O", 0.9927, 0.2658, 0.6629], ["B", 0.4085, 0.4775, 0.2178], ["O", 0.2482, 0.6165, 0.5821], ["B", 0.4739, 0.8706, 0.853], ["O", 0.9869, 0.7852, 0.4081], ["O", 0.7534, 0.7252, 0.4639], ["B", 0.2889, 0.6968, 0.6636], ["N", 0.228, 0.7807, 0.7123], ["B", 0.7352, 0.8349, 0.4692], ["N", 0.9818, 0.5215, 0.707], ["O", 0.1653, 0.4341, 0.7405], ["O", 0.8173, 0.4224, 0.66], ["N", 0.5375, 0.139, 0.4348], ["B", 0.3677, 0.3948, 0.4909], ["O", 0.7123, 0.2515, 0.3525], ["O", 0.027, 0.5514, 0.5217], ["N", 0.8376, 0.4586, 0.8373], ["B", 0.495, 0.6922, 0.7334], ["B", 0.9845, 0.5966, 0.0413], ["O", 0.5544, 0.8684, 0.9358], ["O", 0.0182, 0.7035, 0.6311], ["B", 0.3877, 0.0297, 0.9278], ["B", 0.3835, 0.1201, 0.0638], ["O", 0.7195, 0.2725, 0.5413], ["N", 0.09, 0.3218, 0.4624], ["B", 0.3225, 0.7951, 0.4038], ["B", 0.2751, 0.6495, 0.2751], ["B", 0.6468, 0.8348, 0.1714], ["B", 0.4938, 0.2827, 0.0308], ["N", 0.4024, 0.6465, 0.6743], ["O", 0.1585, 0.4818, 0.162], ["O", 0.7197, 0.4245, 0.2], ["B", 0.8149, 0.0711, 0.007], ["B", 0.6119, 0.4059, 0.1647], ["O", 0.5644, 0.7675, 0.178], ["B", 0.9235, 0.1996, 0.7097], ["B", 0.362, 0.5676, 0.5985], ["B", 0.0616, 0.4636, 0.7803], ["O", 0.9364, 0.9451, 0.3071], ["B", 0.8549, 0.5198, 0.73], ["N", 0.3397, 0.389, 0.2132], ["B", 0.9151, 0.8714, 0.3892], ["Hf", 0.49, 0.6993, 0.2924], ["B", 0.4054, 0.0927, 0.2468], ["O", 0.4738, 0.9492, 0.572], ["B", 0.1776, 0.3485, 0.3968], ["N", 0.4181, 0.236, 0.0968], ["O", 0.3902, 0.9534, 0.8442], ["O", 0.4678, 0.7904, 0.7786], ["O", 0.6869, 0.2624, 0.9073], ["O", 0.8003, 0.3212, 0.0555], ["O", 0.3407, 0.0719, 0.1583], ["O", 0.6776, 0.069, 0.3043], ["B", 0.6708, 0.6529, 0.4694], ["N", 0.1582, 0.3297, 0.2827], ["B", 0.5875, 0.9724, 0.573], ["B", 0.0094, 0.5935, 0.6229], ["B", 0.9454, 0.9866, 0.6752], ["B", 0.5062, 0.8676, 0.4957], ["N", 0.9316, 0.0869, 0.6932], ["O", 0.44, 0.3004, 0.4827], ["Hf", 0.9779, 0.3837, 0.5617], ["B", 0.2176, 0.3992, 0.2188], ["O", 0.7316, 0.1053, 0.0724], ["O", 0.6346, 0.0563, 0.6241], ["O", 0.7934, 0.6171, 0.7039], ["O", 0.1367, 0.1434, 0.8461], ["N", 0.8609, 0.129, 0.2783], ["Hf", 0.5891, 0.2058, 0.5848], ["B", 0.9902, 0.7866, 0.7037], ["O", 0.6333, 0.9253, 0.1027], ["N", 0.4838, 0.2793, 0.9111], ["O", 0.0523, 0.1015, 0.3386], ["O", 0.0499, 0.0222, 0.9526], ["Hf", 0.7893, 0.9847, 0.1792], ["B", 0.3792, 0.311, 0.8571], ["B", 0.8142, 0.3692, 0.1598], ["Hf", 0.1136, 0.6861, 0.4493], ["O", 0.0254, 0.8377, 0.9916], ["O", 0.5256, 0.462, 0.2134], ["O", 0.7465, 0.837, 0.2278], ["O", 0.3627, 0.3874, 0.7733], ["B", 0.7675, 0.2867, 0.4462], ["O", 0.4103, 0.4771, 0.5534], ["O", 0.4909, 0.0192, 0.2844], ["B", 0.1105, 0.5757, 0.2024], ["O", 0.9119, 0.3561, 0.2158], ["B", 0.9285, 0.4657, 0.9166], ["N", 0.6286, 0.8845, 0.5011], ["O", 0.2315, 0.7917, 0.4637], ["B", 0.2496, 0.3717, 0.7891], ["O", 0.9995, 0.6545, 0.9492], ["O", 0.1545, 0.9564, 0.8024], ["N", 0.305, 0.1105, 0.9598], ["N", 0.2639, 0.2875, 0.869], ["O", 0.9247, 0.508, 0.0209], ["B", 0.7898, 0.2062, 0.8614], ["N", 0.8879, 0.9803, 0.0467], ["B", 0.0045, 0.758, 0.9193], ["O", 0.6466, 0.6112, 0.5655], ["B", 0.386, 0.2769, 0.2023], ["B", 0.9555, 0.0581, 0.3141], ["N", 0.1613, 0.6273, 0.3003], ["N", 0.5957, 0.333, 0.0723], ["B", 0.451, 0.216, 0.3993], ["Hf", 0.0056, 0.2646, 0.3212], ["O", 0.3092, 0.758, 0.2933], ["N", 0.3716, 0.5874, 0.2415], ["O", 0.8204, 0.8987, 0.4449], ["O", 0.5774, 0.2599, 0.739], ["O", 0.6102, 0.6259, 0.3792], ["O", 0.8281, 0.1133, 0.9058], ["O", 0.963, 0.8833, 0.6515], ["O", 0.2663, 0.4053, 0.443], ["N", 0.4744, 0.036, 0.0114], ["B", 0.6954, 0.304, 0.0185], ["B", 0.5779, 0.2692, 0.8458], ["O", 0.0246, 0.6279, 0.1419], ["B", 0.5514, 0.9473, 0.0182], ["B", 0.2049, 0.8716, 0.761], ["B", 0.1147, 0.0408, 0.8706], ["N", 0.4402, 0.8049, 0.4255], ["B", 0.5697, 0.0709, 0.3462], ["O", 0.9853, 0.7817, 0.8109]]}, "run_times": ["r²SCAN and HSE06 on the channel's crystal in our DFT code (8 atoms): 8 s on 16 vCPUs (Intel Xeon).", "melt, quench and vibrations of the glass with PET-MAD, 6 runs (134 atoms): 1,932 to 4,497 s each on 4 vCPUs (AMD EPYC, Intel Xeon).", "r²SCAN relaxation of the glass in our DFT code, 6 runs (134 atoms): 381 to 824 s each on 16 vCPUs (AMD EPYC, Intel Xeon).", "levels of the glass in our DFT code, once with HSE06 and twice with dielectric-dependent PBE0, 6 runs (134 atoms): 260 to 467 s each on 16 vCPUs (AMD EPYC).", "melt and quench of the insulator on the channel with PET-MAD, 10 runs (305 atoms): 695 to 1,688 s each on 16 vCPUs (AMD EPYC, Intel Xeon).", "r²SCAN relaxation of the stack in our DFT code, 10 runs (401 atoms): 182 to 498 s each on 16 vCPUs (AMD EPYC, Intel Xeon)."]}